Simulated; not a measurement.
{"formula": "Y3Mg3Rh2Al", "space_group": "P-62m", "property": "orbital make-up of the electronic states", "method": {"name": "r²SCAN, with Löwdin's projections of the states", "program": "our DFT code", "known_error": "In our tests on 61 crystals, our DFT code and VASP agreed within 0.05 eV on a centre and 1 point on a share nine times in ten, but another choice of orbitals often changes a share by 10 to 60% of itself, and typically moves a centre by 0.1 eV, or by 0.3 for an early metal's d and 0.7 for a metal's p."}, "notes": ["Our DFT code projects the states on free atoms' orbitals, made orthogonal by Löwdin's method, and our own script averages over energy, so counts and shares are approximate.", "A shell's centre is the mean energy of the middle 80% of its filled states, over all its element's atoms, and its marks are the means around their 10% and 90% points. Its count includes its share of the bonds, so a formally empty shell has one too.", "Energies are from the Fermi level, and states are counted down to −12 eV, or −17 for Y 4d and Al 3p. A shell may have gaps between its marks, so its centre is a mean and needn't be a level. Weight in a distant band can pull a mark far out, and the centre too.", "Densities of states are of both spins, and are converged to about 5%, except beside narrow peaks and in dips. Those at the Fermi level are averaged over about 0.1 eV, so beside a steep edge they take in its tail.", "The rest of the states lies in shells that aren't named, such as most elements' outer s, or in no orbital, as between the atoms. Most metals' empty p shells aren't projected on, so their neighbours' counts and shares take in part of that weight.", "The d shell of Y is wide enough to take in part of the neighbours' states, so its weight in the filled states and at the Fermi level can be too high."], "structure": {"cell": {"a": 7.322, "c": 4.177}, "sites": [["Y", "3f", 0.4248, 0, 0], ["Mg", "3g", 0.749, 0, 0.5], ["Rh", "2d", "1/3", "2/3", 0.5], ["Al", "1a", 0, 0, 0]], "relaxed_in": "r²SCAN", "starting_structure": "a calculated one from the Open Quantum Materials Database"}, "values": {"filled_shells": {"Y 4d": {"electrons_per_atom": 2.1, "centre_eV": -2.03, "lower_mark_eV": -3.7, "upper_mark_eV": -0.3}, "Rh 4d": {"electrons_per_atom": 8.6, "centre_eV": -2.23, "lower_mark_eV": -3.0, "upper_mark_eV": -1.4}, "Al 3p": {"electrons_per_atom": 3.3, "centre_eV": -2.15, "lower_mark_eV": -4.6, "upper_mark_eV": -0.5}}, "states_at_the_fermi_level_per_eV_per_atom": 0.6, "mean_states_per_eV_per_atom_in_ranges_from_the_fermi_level": {"−1.5 to 0 eV": 0.57, "−0.3 to 0 eV": 0.53, "0 to 0.3 eV": 0.74, "0 to 1.5 eV": 0.66}, "shares_at_the_fermi_level_percent": {"Y 4d": 48, "Al 3p": 13, "Rh 4d": 12, "the rest": 27}, "states_at_the_fermi_level_per_eV_per_atom_of_its_element": {"Y 4d": 0.85, "Rh 4d": 0.33, "Al 3p": 0.68}}, "ground_state": {"method": "r²SCAN", "program": "our DFT code", "energy_above_hull_meV_per_atom": 93, "magnetic_order": "none"}, "notes_on_the_results": {"notes": ["Within 1.5 eV of the Fermi level the density of states, per eV and atom and averaged over about 0.1 eV, is highest (1.07) at −1.40 eV. It stays above half of that from −1.58 to −1.18 eV, which reaches beyond those 1.5 eV. Within 1.5 eV of the Fermi level it is lowest (0.26) at −1.05 eV."]}, "run_times": {"this_property": ["Our DFT code, r²SCAN single point with density of states (9 atoms, 324 k-points, 1,936-point k-mesh for the density of states): 18 s on 16 vCPUs (AMD EPYC)."]}}